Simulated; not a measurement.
{"formula": "BaMgF4", "space_group": "Cmc2_1", "property": "relaxed structure and ground state", "method": {"name": "BEEF-vdW", "program": "VASP 6.6.1", "in_general": "The crystal is relaxed with density functional theory in VASP, a plane-wave PAW code, using BEEF-vdW, a nonlocal van der Waals functional that was trained on molecules, solids and surfaces, with spin. DFT starts from a learned potential's guess (PET-MAD or PET-OMat) where that lies near the starting structure, and from the starting structure too where the guess goes far. A few collinear magnetic orders are tried wherever a moment survives, and the relaxation keeps the starting symmetry unless such an order lowers it. All this is at 0 K, for perfectly ordered crystals, without zero-point energy, spin–orbit coupling or a Hubbard U. VASP gives the energies, forces and stresses, and our own optimiser moves the atoms and the cell, with the stress corrected for the finite cutoff."}, "values": {"volume_Å3_per_atom": 15.66, "density_g_per_cm3": 4.2, "formation_energy_eV_per_atom": -3.873, "band_gap_eV": 7.0, "least_direct_gap_eV": 7.12, "magnetic_order": "none"}, "structure": {"cell": {"a": 4.186, "b": 15.061, "c": 5.961}, "sites": [["Ba", "4a", 0, 0.1511, 0], ["Mg", "4a", 0, 0.4164, 0.0423], ["F", "4a", 0, 0.0797, 0.5566], ["F", "4a", 0, 0.3045, 0.2313], ["F", "4a", 0, 0.3395, 0.7719], ["F", "4a", 0, 0.4728, 0.3586]], "relaxed_in": "BEEF-vdW", "starting_structure": "a measured one from the Crystallography Open Database", "before_relaxation": {"space_group": "Cmc2_1", "cell": {"a": 4.127, "b": 14.515, "c": 5.82}, "sites": [["Ba", "4a", 0, 0.1483, 0], ["Mg", "4a", 0, 0.4145, 0.0342], ["F", "4a", 0, 0.0789, 0.5434], ["F", "4a", 0, 0.3045, 0.2297], ["F", "4a", 0, 0.3347, 0.7692], ["F", "4a", 0, 0.4755, 0.345]]}}, "measured": ["Measured at 250 K: a = 4.127 Å, b = 14.515 Å and c = 5.820 Å (Posse et al., Acta Crystallographica B, 2009; COD 2104451). The relaxed volume is 7.8% larger. In the measured cell, the relaxed fractional coordinates put every atom within 0.08 Å of its measured place."], "notes_on_the_results": {"notes": ["Relaxed BaMgF₄: space group Cmc2_1, 12 atoms in the primitive cell, 15.66 Å³ per atom, 4.20 g/cm³", "Neighbours: Ba has 11 F at 2.65 to 3.49 Å [2 more F at 4.02 Å]. Mg has 6 F at 1.99 to 2.10 Å [MgF₆ octahedron, angles 81 to 99°]. F1 has 2 Mg at 2.10 Å (174° apart) and 3 Ba (1 at 2.85 and 2 at 3.49 Å). F2 has 1 Mg at 2.03 Å and 3 Ba (1 at 2.69 and 2 at 2.72 Å). F3 has 1 Mg at 1.99 Å and 3 Ba (2 at 2.65 and 1 at 3.15 Å). F4 has 2 Mg at 2.00 and 2.07 Å (148° apart) and 2 Ba at 2.93 Å. The shortest Ba–Mg distance is 3.59 Å and Mg–Mg 3.90 Å.", "Formation energy: −3.873 eV per atom, from bcc Ba (space group Im-3m), hcp Mg (space group P6_3/mmc) and F₂ molecules.", "Magnetism: no moments survive from a start with parallel spins.", "Band gap (BEEF-vdW): 7.00 eV, indirect, from a point near k = (0.47, 0.17, 0) to Γ. The least direct gap is 7.12 eV, at Γ. Here k is in the reciprocal axes of the conventional cell."]}, "run_times": {"this_calculation": ["VASP, BEEF-vdW single point, 2 runs (12 atoms): 67 s (36 k-points, spin-polarised, light settings) and 76 s (135 k-points) on 16 vCPUs (AMD EPYC).", "The learned potential PET-OMat, finite-difference Hessian to precondition DFT's relaxation (12 atoms): 12 s on 4 vCPUs (AMD EPYC).", "VASP, BEEF-vdW relaxation (12 atoms, 36 k-points, 4 steps): 2.1 min on 16 vCPUs (Intel Xeon).", "VASP, BEEF-vdW single point with band energies (12 atoms, 48 k-points, bands at 98 k-points): 1.9 min on 16 vCPUs (AMD EPYC).", "Together these used 1.7 vCPU-hours."]}}